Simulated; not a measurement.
{"step": "SiH3SiH2SiH2* → SiH3SiH2* + SiH2*", "face": "tetragonal MoSi₂(110)", "about": "Part of a network of reactions for the thermal atomic layer deposition of MoSi2 on itself. The slab was cut from the crystal at rev-vdW-DF2's lattice (a = 3.215, c = 7.867 Å), and is 6.8 Å thick, with its lowest 50% of atoms held and Mo and Si outermost. In rev-vdW-DF2 its surface energy is 8% above that of the lowest face that was tried, (112), at chemical potentials midway between those of the film's equilibria with its two neighbouring solids. In rev-vdW-DF2's tests of this slab with Cl, CO and an adatom, a finer k-mesh than the energies' moved an energy of adsorption by up to 0.005 eV (0.2%), a wider cell (where the site was the same) by 0.007 eV (0.3%), and more held layers by 0.04 eV (2.1%), where the percentages are of those energies' mean size. The film is taken to be this form of the crystal, though it may grow in another, or be amorphous.", "method": "Plane-wave PAW DFT in our DFT code. rev-vdW-DF2 made the structures and vibrations, from starts that learned potentials proposed, and r²SCAN+rVV10, optB88-vdW and RPBE are single points on those structures. optB88-vdW is close kin to rev-vdW-DF2, so their agreement shows little, and RPBE has no dispersion, so it binds large fragments too weakly. A star marks what is adsorbed. Each fragment is alone in its cell on a clean face, where a film that grows is crowded and rough. Energies are electronic, with no zero-point energy unless they say so. The slab is Mo28Si56, with its lowest 42 atoms held, in a cell of 1.25 nm² by 22.5 Å, with a dipole correction. Its k-mesh is 2×2 shifted for structures and 3×3 for energies, which are extrapolated from a Gaussian smearing of 0.2 eV. Each energy had a search for lower electronic states. rev-vdW-DF2's also tested for a magnet, and the other methods have spin only where it found one. Wavenumbers are with the slab held still, so by the reduced mass the stretch of a bond to one of its atoms is too low, by up to about half where that atom is much the lighter. Reactants and products are each at their lowest found, and apart, from runs that aren't among those timed here. Atoms count as bonded within 1.22 times the sum of their covalent radii plus 0.1 Å, and hollows of different stacking aren't told apart.", "search": "The learned potential PET-MAD began 18 scans and 40 guesses with the bonds half made, and refined the lowest, which it also tried at 24 other places. Another learned potential climbed from 32 copies of the lowest tops. DFT tried 2 of the lowest paths, and a lower one may exist. Moves between sites and conformers are taken to be faster than the step. One calculator jumped between all these structures, which is the likely cause of any warning on its trajectory's energy.", "known_errors": ["Against 15 barriers of small molecules on Ru, Rh, Ir and NiAl, derived from measurements (three are those of functionals that match molecular beams, one of them RPBE), the mean absolute error was 0.41 eV (46% of the mean size) in rev-vdW-DF2, 0.50 (55%) in r²SCAN+rVV10, 0.35 (39%) in optB88-vdW and 0.16 (18%) in RPBE. On average rev-vdW-DF2 put the 7 from the gas 0.56 eV (77%) too low, the 5 splittings on the surface 0.29 eV (31%) too low and the 3 recombinations 0.28 eV (22%) too high. In rev-vdW-DF2, 29 differences between them of over 0.2 eV (0.87 on average) were 58% off, and 86% had the right sign. So rev-vdW-DF2 missed our pass mark (0.2 eV and 25%, with differences under 50% off and 85% right in sign). RPBE met it. Trends between faces are barely tested. No measured case had a halogen, a precursor or a large ligand, or was on Mo or a silicide.", "A random 162 steps were searched again on PET-MAD alone, about three times as hard and from another seed. In rev-vdW-DF2 its top was over 0.1 eV lower (about 14% of a typical barrier) in 24, and that much higher in 11. Only 10 of the lower ones were converged saddles that lead to the products, and those were at most 0.5 eV lower.", "As a test of the program alone, VASP made r²SCAN+rVV10 single points on the same structures for 1099 steps of smaller fragments without spin. Its barriers differed from our DFT code's by a mean 0.004 eV (0.6% of their mean size), and by at most 0.03."], "outcome": "The top is a saddle that was converged on DFT's forces, with a negative curvature along its mode. DFT relaxations from its two sides gave the structures before and after it. Those could stop at 0.05 eV/Å, so either may be a shelf and no true minimum.", "top_above_the_reactants_eV": {"rev-vdW-DF2": 0.45, "r²SCAN+rVV10": 0.55, "optB88-vdW": 0.39, "RPBE": 0.49, "range": "0.16 eV, 34% of their mean size (0.16 eV without RPBE)"}, "rates": {"about": "By transition-state theory, at kT/h over the highest in free energy of the top and the two sides, with no tunnelling, diffusion or count of equivalent paths. Where two fragments meet, a constant is per site, and is to be multiplied by both coverages. The adsorbate's atoms vibrate harmonically on a rigid slab, with imaginary modes and those under 50 cm⁻¹ raised to that, which understates the entropy of what is loosely bound.", "°C": [200, 300, 400], "forward": {"rev-vdW-DF2_zero_point_change_to_the_top_eV": -0.03, "rev-vdW-DF2_prefactor_over_the_top_at_300_°C_per_s": "6.5e+12", "log10_rate_constant_per_s": {"rev-vdW-DF2": [8.3, 9.1, 9.7], "r²SCAN+rVV10": [7.3, 8.3, 9.0], "optB88-vdW": [9.0, 9.7, 10.2], "RPBE": [7.8, 8.7, 9.4], "range": [1.7, 1.4, 1.2], "range_without_RPBE": [1.7, 1.4, 1.2]}}, "backward": {"rev-vdW-DF2_zero_point_change_to_the_top_eV": -0.03, "rev-vdW-DF2_prefactor_over_the_top_at_300_°C_per_s": "1.5e+13", "log10_rate_constant_per_s": {"rev-vdW-DF2": [6.8, 7.9, 8.7], "r²SCAN+rVV10": [4.8, 6.3, 7.4], "optB88-vdW": [6.9, 8.1, 8.9], "RPBE": [6.5, 7.7, 8.6], "range": [2.1, 1.8, 1.5], "range_without_RPBE": [2.1, 1.8, 1.5]}}}, "in_rev-vdW-DF2": {"apart": {"SiH3SiH2SiH2*": "Si to 1 Mo and 2 Si (×2); H to 1 Mo (×3); Si to 1 Mo and 1 Si", "SiH2*": "Si to 1 Mo and 2 Si; H to 1 Mo", "SiH3SiH2*": "Si to 1 Mo and 2 Si; H to 1 Mo (×2); Si to 1 Mo and 1 Si"}, "along_the_path": {"before": {"eV_against_the_top_on_the_structures_mesh": -0.42, "parting_Si1–Si4_Å": 2.44, "bonded": "Si to 1 Mo and 2 Si (×2); H to 1 Mo (×3); Si to 1 Mo and 1 Si"}, "top": {"eV_against_the_top_on_the_structures_mesh": 0.0, "parting_Si1–Si4_Å": 3.39, "bonded": "Si to 1 Mo and 2 Si; H to 1 Mo (×3); Si to 1 Mo and 1 Si (×2)"}, "after": {"eV_against_the_top_on_the_structures_mesh": -0.16, "parting_Si1–Si4_Å": 3.63, "bonded": "Si to 2 Mo and 2 Si; H to 1 Mo (×3); Si to 1 Mo and 2 Si; Si to 1 Mo"}}, "at_the_top": {"bonds_to_the_slab_Å": {"Si1–Si(s)": [2.28, 2.29], "Si1–Mo(s)": [2.6], "H2–Mo(s)": [1.84], "Si4–Mo(s)": [2.44], "Si4–Si(s)": [2.63], "H5–Mo(s)": [1.81], "Si7–Mo(s)": [2.6], "Si7–Si(s)": [2.79], "H10–Mo(s)": [1.78]}, "own_bonds_Å": {"Si1–H2": 1.79, "Si1–H3": 1.49, "Si4–H5": 1.75, "Si4–H6": 1.51, "Si4–Si7": 2.42, "Si7–H8": 1.5, "Si7–H9": 1.51, "Si7–H10": 1.83}, "bader_charge_e": -0.71, "bader_charges_e": {"Si1": 0.72, "Si4": 0.84, "Si7": 1.52}, "work_function_eV": {"clean": 4.45, "with_it": 4.55}, "d_band_centre_of_the_bonded_atoms_when_clean_eV": -0.11, "largest_move_of_a_slab_atom_Å": 0.22, "wavenumbers_cm-1": "111i 89 116 185 215 235 264 284 338 359 369 384 402 430 461 537 610 657 694 760 838 870 944 1497 1570 1643 2035 2042 2073 2141", "structure_Å": "Si1 0.00 0.00 1.73; H2 -0.35 -1.76 1.78; H3 -0.10 0.18 3.21; Si4 3.14 -1.23 2.08; H5 4.37 -0.05 1.69; H6 2.82 -0.46 3.34; Si7 2.95 -3.63 2.29; H8 1.69 -3.88 3.07; H9 4.10 -3.91 3.24; H10 2.99 -5.35 1.64; Si(s) 1.52 0.24 0.05; Si(s) -1.33 0.73 0.01; Mo(s) -0.36 -1.85 -0.06; Si(s) 2.15 -2.37 -0.07; Mo(s) 3.98 -0.38 -0.04; Mo(s) 3.07 -4.76 -0.04"}}, "run_times": ["a search for a fragment's poses with the learned potential PET-MAD (94 atoms): 602 s on 16 vCPUs (Intel Xeon).", "a search for a step's saddles with the learned potential PET-MAD (94 atoms): 1,110 s on 16 vCPUs (AMD EPYC).", "rev-vdW-DF2 search for a saddle and its ends in our DFT code, with the learned potential PET-MAD choosing the steps, 2 runs (94 atoms): 402 to 635 s each on 16 vCPUs (AMD EPYC).", "rev-vdW-DF2 relaxation of a slab in our DFT code (84 atoms): 23 s on 16 vCPUs (AMD EPYC).", "rev-vdW-DF2 single point on a slab in our DFT code, with a search for lower electronic states, 3 runs (84 to 94 atoms): 35 to 324 s each on 16 vCPUs (AMD EPYC, Intel Xeon).", "r²SCAN+rVV10 single point on a slab in our DFT code, with a search for lower electronic states, 2 runs (84 to 94 atoms): 251 to 563 s each on 16 vCPUs (Intel Xeon).", "optB88-vdW single point on a slab in our DFT code, with a search for lower electronic states, 2 runs (84 to 94 atoms): 63 to 78 s each on 16 vCPUs (Intel Xeon).", "RPBE single point on a slab in our DFT code, with a search for lower electronic states, 2 runs (84 to 94 atoms): 31 to 101 s each on 16 vCPUs (AMD EPYC, Intel Xeon).", "searches for saddles and their ends with a learned potential, and not DFT (94 atoms): 22 s on one shared H100.", "rev-vdW-DF2 force constants of an adsorbate by finite differences in our DFT code, 2 runs (94 atoms): 300 to 440 s each on 16 vCPUs (AMD EPYC)."]}